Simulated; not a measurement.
{"property": "charge levels of a point defect", "host": "bixbyite Sc₂O₃", "formula": "Sc2O3", "space_group": "Ia-3", "defect": "F on a site of O", "symbol": "F_O", "method": "The defects' values and the gaps are calculated by DFT, and not measured. The main ones are the hybrid HSE06's, with PBE0's and r²SCAN's beside them where those were obtained. The program is the DFT code, a plane-wave PAW code, at 420 eV, with one mean-value k-point in each supercell. In every functional the cell is held at r²SCAN's lattice, and the host's sites and the distances between them are r²SCAN's. At each charge r²SCAN relaxed many starts in the small cell (sites, bonds made or broken, spins and random moves), and the best of those in the main cell. HSE06 then relaxed the best few at the charges that might be stable, with further starts where a carrier might settle on one atom. PBE0, whose gap is wider, relaxed HSE06's lowest states again. Charged cells have Kumagai and Oba's correction (Phys. Rev. B 89, 195205), by our own code, with the static permittivity. Band edges are the perfect crystal's in the same functional, a hybrid's from a coarse mesh plus r²SCAN's change to a fine one, and they aren't shifted to the measured gap. As a check of the size, r²SCAN's lowest structures were relaxed again in the large cell. There is no spin–orbit coupling, dispersion term or vibrational energy. Each run's spin is collinear and fixed. Open shells with no net spin were tried only on dangling bonds in a covalent crystal, or where some moments had turned over by themselves. Holes on separate anions were mostly tried only with parallel spins, so their net spin is undecided.", "known_error": "Against 60 measured levels of pairs, most of them in Si and none a deep one in an oxide, this method's HSE06 missed by 0.09 eV on average and by at most 0.42, so close levels or spins may be in the wrong order, and 14 of the 60 came out metastable or at or beyond a band's edge. Against 18 measured binding energies HSE06 missed by 0.21 eV on average and by at most 0.74, nearly always binding too strongly. Other functionals' values weren't checked against measurements. Levels in wide-gap oxides and nitrides are probably less sure, since they move with the share of exact exchange. The large cell moved about 95% of r²SCAN's levels and bindings by 0.09 eV or less, though it tends to move a layered host's further. Searching 61 defects again, with three times the random moves, found a lower state in HSE06 for 5 of them, by 0.2 to 0.5 eV, and at 7 of 183 stable charges.", "definitions": "Each charge has the lowest sites, shape and spin that were found for it, so a level may join states on unlike sites. Levels are thermodynamic. Stable charges, structures and unlabelled values are HSE06's. A level at or just beyond an edge is of a localised state, and may lie inside the real gap, above all where HSE06's is too narrow. Another functional's values are for the same charges, from its own valence band, and may lie outside its own gap. They're left out where no such state was obtained in it, or its lowest isn't counted. A state isn't counted if a carrier has over 30% of its weight spread on the far half of the atoms, so shallow, hydrogen-like levels are missing, and such a donor or acceptor shows as charged across the gap. Nor is one in which the host breaks down at an extreme charge, by joining its anions with more holes than the parts bring or by further atoms leaving their sites, though most that have a milder charge's shape do count, as do most pairs with v_O at +2. Such states weren't searched in full. A state's energy is its cell's less the perfect cell's, with its electrons exchanged at the valence band's top and no reservoir for its atoms. Its nearest atoms are in Å from its middle. An atom's moment is the spin in its share of the cell, which can be a neighbour's dangling bond's. A small v is a vacancy.", "band_gap_eV": {"HSE06": 5.7, "PBE0": 6.45, "r2SCAN": 4.44}, "stable_charges_in_HSE06": [1, 0, -1], "charge_transition_levels": [{"transition": "(+1/0)", "above_valence_band_eV": {"HSE06": 5.28, "PBE0": 5.67, "r2SCAN": 4.42, "r2SCAN_in_the_large_cell": 4.43}, "below_conduction_band_in_HSE06_eV": 0.42}, {"transition": "(0/-1)", "above_valence_band_eV": {"HSE06": 5.38, "PBE0": 5.77, "r2SCAN": 4.56, "r2SCAN_in_the_large_cell": 4.55}, "below_conduction_band_in_HSE06_eV": 0.32}], "states": [{"method": "HSE06", "charge": 1, "stable_for_fermi_levels_eV": [0.0, 5.28], "net_spin_μB": 0, "structure": "One F lies on a 4-fold site of O, with 4 Sc at 2.18 to 2.31 Å and 5 O at 2.68 to 2.75 Å.", "energy_eV": {"HSE06": -244.478}, "of_which_Kumagai_Oba_correction_eV": 0.105, "nearest_atoms": ["F 0.00 0.00 0.00", "Sc -0.96 1.10 -1.62", "Sc -0.94 -1.52 1.36", "Sc 1.66 0.71 1.36", "Sc 1.26 -1.49 -1.24", "O 0.49 -0.13 -2.63", "O 0.41 -0.49 2.62", "O 2.67 -0.47 -0.09", "O 0.49 -2.68 0.32", "O -1.81 2.07 -0.04"]}, {"method": "HSE06", "charge": 0, "stable_for_fermi_levels_eV": [5.28, 5.38], "net_spin_μB": 1, "structure": "One F lies on a 4-fold site of O, with 4 Sc at 2.15 to 2.51 Å and 5 O at 2.67 to 2.77 Å. Its largest moments, in μB, are 0.30 on Sc.", "energy_eV": {"HSE06": -239.198}, "of_which_Kumagai_Oba_correction_eV": 0, "nearest_atoms": ["F 0.00 0.00 0.00", "Sc -1.12 1.60 0.90", "Sc 1.47 -1.38 0.85", "Sc 1.43 1.19 -1.33", "Sc -0.83 -1.52 -1.82", "O 0.10 2.61 -0.55", "O 2.65 -0.35 -0.56", "O 0.44 -2.65 -0.50", "O -2.11 0.02 1.77", "O 0.43 0.05 -2.74"], "next_state_found": {"method": "HSE06", "higher_by_eV": {"HSE06": 0.14}, "net_spin_μB": 1, "structure": "One F lies on a 4-fold site of O, with 4 Sc at 2.18 to 2.38 Å and 5 O at 2.69 to 2.75 Å. Its largest moments, in μB, are 0.21 on Sc."}}, {"method": "HSE06", "charge": -1, "stable_for_fermi_levels_eV": [5.38, 5.7], "net_spin_μB": 0, "structure": "One F lies on a 4-fold site of O, with 4 Sc at 2.13 to 2.66 Å and 2 O at 2.65 to 2.71 Å.", "energy_eV": {"HSE06": -233.819}, "of_which_Kumagai_Oba_correction_eV": 0.083, "nearest_atoms": ["F 0.00 0.00 0.00", "Sc 0.86 -1.17 -1.57", "Sc 0.80 1.43 1.42", "Sc -1.37 1.38 -1.14", "O -0.60 0.05 -2.58", "Sc -1.90 -0.93 1.61", "O -0.60 2.62 0.39", "O 1.74 -2.16 0.01", "O -0.54 0.40 2.69", "O -2.79 0.39 -0.01"], "next_state_found": {"method": "HSE06", "higher_by_eV": {"HSE06": 0.17}, "net_spin_μB": 0, "structure": "One F lies on a 4-fold site of O, with 4 Sc at 2.18 to 2.43 Å and 5 O at 2.69 to 2.75 Å."}}, {"method": "HSE06", "charge": -2, "stable_for_fermi_levels_eV": null, "net_spin_μB": 1, "structure": "One F lies on a 4-fold site of O, with 4 Sc at 2.15 to 2.28 Å and 3 O at 2.59 to 2.71 Å. Its largest moments, in μB, are 0.24 on Sc.", "energy_eV": {"HSE06": -227.902}, "of_which_Kumagai_Oba_correction_eV": 0.316}, {"method": "HSE06", "charge": -3, "stable_for_fermi_levels_eV": null, "net_spin_μB": 0, "structure": "One F lies on a 4-fold site of O, with 4 Sc at 2.14 to 2.64 Å and 3 O at 2.66 to 2.77 Å.", "energy_eV": {"HSE06": -222.369}, "of_which_Kumagai_Oba_correction_eV": 0.785}, {"method": "HSE06", "charge": -4, "stable_for_fermi_levels_eV": null, "net_spin_μB": 1, "structure": "One F lies on a 4-fold site of O, with 4 Sc at 2.14 to 2.62 Å and 4 O at 2.66 to 2.76 Å. Its largest moments, in μB, are 0.21 on Sc.", "energy_eV": {"HSE06": -216.415}, "of_which_Kumagai_Oba_correction_eV": 1.197}], "search": {"charges_tried": [-5, -4, -3, -2, -1, 0, 1], "r2SCAN_relaxations_in_the_small_cell": 438, "r2SCAN_relaxations_in_the_main_cell": 41, "HSE06_relaxations": 15}, "host_crystal": {"lattice": "relaxed in r²SCAN", "primitive_cell_Å": ["4.9176 4.9176 4.9176", "4.9176 -4.9176 -4.9176", "-4.9176 4.9176 -4.9176"], "atoms_Å": ["Sc 0.0000 0.0000 0.0000", "Sc 0.0000 4.9176 0.0000", "Sc 0.0000 0.0000 -4.9176", "Sc 4.9176 0.0000 0.0000", "Sc -2.1054 4.9176 -2.4588", "Sc 7.0231 0.0000 -2.4588", "Sc 2.1054 0.0000 -2.4588", "Sc 2.8122 4.9176 -2.4588", "Sc 2.4588 2.8122 0.0000", "Sc 2.4588 2.1054 -4.9176", "Sc 7.3764 2.1054 0.0000", "Sc -2.4588 2.8122 -4.9176", "Sc 0.0000 2.4588 -7.0231", "Sc 4.9176 2.4588 2.1054", "Sc 4.9176 2.4588 -2.8122", "Sc 0.0000 2.4588 -2.1054", "O 0.9392 1.3915 -3.6275", "O 3.9784 3.5261 -1.2901", "O -0.9392 3.5261 -3.6275", "O 5.8568 1.3915 -1.2901", "O 0.9392 8.4438 -1.2901", "O 3.9784 -3.5261 -3.6275", "O -0.9392 6.3091 -1.2901", "O 5.8568 -1.3915 -3.6275", "O 1.2901 5.8568 -3.5261", "O 3.6275 -0.9392 -1.3915", "O 1.2901 3.9784 -1.3915", "O 3.6275 0.9392 -3.5261", "O 3.6275 5.8568 3.5261", "O 1.2901 -0.9392 -8.4438", "O 3.6275 3.9784 1.3915", "O 1.2901 0.9392 -6.3091", "O 1.3915 6.2077 0.9392", "O 3.5261 -1.2901 -5.8568", "O 3.5261 6.2077 -0.9392", "O 1.3915 -1.2901 -3.9784", "O 3.5261 3.6275 -3.9784", "O 1.3915 1.2901 -0.9392", "O 1.3915 3.6275 -5.8568", "O 3.5261 1.2901 0.9392"], "static_permittivity_in_r2SCAN_xx_yy_zz": [15.6, 15.6, 15.6], "supercells": {"small": {"atoms": 80, "nearest_image_Å": 9.8}, "main": {"atoms": 160, "nearest_image_Å": 13.9, "matrix": [[1, 2, 1], [-2, -1, -1], [-1, 0, 1]], "k_point": [-0.02, -0.23, 0.5]}, "large": {"atoms": 320, "nearest_image_Å": 17}}}, "notes_on_the_results": {"notes_with_values_in_HSE06_unless_they_name_another_method": ["In HSE06 the host traps a hole by itself, 0.19 eV from the band's edge, so a further one that a defect holds no more than 0.05 eV deeper isn't counted."]}, "run_times": ["search of many r²SCAN relaxations, four at a time, in the small cell, 7 runs (80 atoms): 923 to 1,811 s each on 16 vCPUs (AMD EPYC).", "r²SCAN relaxation, in the main cell, 42 runs: 52 to 389 s each on 8 vCPUs (AMD EPYC).", "HSE06 band edges, in the primitive cell (40 atoms): 11 s on 32 vCPUs (AMD EPYC).", "r²SCAN band edges, in the primitive cell, 2 runs (40 atoms): 11 to 17 s each on 32 vCPUs (AMD EPYC).", "HSE06 relaxation, in the main cell, 16 runs: 6 to 21 s each on one H100.", "r²SCAN relaxation, in the large cell, 7 runs: 5 to 19 s each on one H100.", "PBE0 relaxation, in the main cell, 7 runs: 6 to 12 s each on one H100.", "PBE0 band edges, in the primitive cell (40 atoms): 13 s on 32 vCPUs (AMD EPYC)."]}